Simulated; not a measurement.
{"material": "rock-salt MgO with 2 Al for Mg and 2 Li for Mg in 16 formula units, in the lowest arrangement found, stress-free", "wanted": "its permittivity, soft modes and gap, as a capacitor's dielectric", "series": ["rock-salt MgO with 2 Al for Mg in 16 formula units, made neutral, in the lowest arrangement found, stress-free: what makes it neutral changes", "rock-salt MgO with n times 1 Al for Mg and 1 Li for Mg, in the lowest arrangement found, stress-free: the share changes", "rock-salt MgO with 2 M for Mg and 2 Li for Mg in 16 formula units, in the lowest arrangement found, stress-free: M changes"], "method": "Plane-wave PAW DFT in VASP 6.6.1 (a patched build, r10), at 0 K and without spin, in a neutral periodic cell, Mg₁₂Al₂Li₂O₁₆. It has a cutoff of 600 eV, mostly the GW potentials, a correction for Pulay stress, and 16 k-points, moved a quarter of a step off Γ. The learned potential PET-MAD relaxed all 31 distinct arrangements of the added and missing atoms. It then searched for distortions from 205 shaken starts, and PBEsol relaxed its lowest 6 minima and went on from the lowest. The arrangements had two searches, of which the second and longer favoured symmetric ones, and replaced the first only if PBEsol put it 3 meV per formula unit lower. Each functional relaxed the atoms and the lattice itself, and went on downhill wherever a vibration at Γ was unstable, alone or with a strain, whose stiffness was taken from the learned potential. So only distortions with this cell's period were tried. Force constants are by central differences: along all 93 directions in PBEsol, and along the soft and polar ones (10 in r²SCAN+rVV10 and 10 in the LDA) in the others, with PBEsol's between the rest. Optical permittivities and Born charges are by perturbation theory, which VASP doesn't have for meta-GGAs. So each permittivity that is labelled r²SCAN+rVV10 has that functional's structure and forces, but PBEsol's optical part and Born charges on that structure. For fields of 1 MV/cm, the atoms are relaxed at fixed strain under the field's forces on their zero-field Born charges, with the symmetry that the field leaves. Gaps are on a finer mesh through Γ. A hybrid's is for the r²SCAN+rVV10 structure, as PBEsol's gap there plus the hybrid's change from it on a coarse mesh. The dielectric-dependent hybrid is PBE0 with its share of exact exchange set to 1 over PBEsol's mean optical permittivity there.", "definitions": "Permittivities are relative and at fixed strain, for one domain with classical ions at 0 K, and have no part from moving walls, hopping defects or carriers. a, b and c are the conventional axes of the ideal rock-salt structure, as this cell deforms them. Where it shears them, values along a, b and c are along the three perpendicular directions that lie nearest to them. A mean is a third of the trace. A numerical range is for every force constant being 0.1 eV/Å² stiffer or softer, and a permittivity is given as over a value where a direction that carries a dipole is too flat to resolve. The permittivity between two fields is the change in electric displacement over the change in field, each applied to the relaxed cell. An axis's soft mode is the lowest transverse vibration that gives at least a tenth of the ions' permittivity along it, or else the one that gives most. Where several give about a tenth, a slight change in the forces can change which that is. A negative frequency is an imaginary one. A polar distortion is one that allows a polarisation which the ions on their ideal sites wouldn't, and may be only a dopant's off-centring. Shifts are from the nearest ideal sites, less the anions' mean shift. Their polarisation has no part from the electrons, and includes that of the atoms that move around a dopant or vacancy, which isn't ferroelectricity. Space groups hold within 0.012 Å, and coordinations are Hoppe's effective ones. A cell's framework is the bonds of the cations on Mg's sites, up to 1.3 times each one's mean length. The cell counts as its phase while it keeps most of the ideal framework's bonds, gains few others, and keeps roughly its shape, so it may be tilted, distorted, or rebuilt around a dopant.", "known_errors": ["Against measurements, where the first method is judged by marks that were set beforehand. In these checks alone, a cell with any polar distortion counts as having a 1/ε of 0, since none of the measured crystals is ferroelectric.", "1/ε of rock-salt oxides at room temperature, in r²SCAN+rVV10, PBEsol and the LDA: 4 values are off by a mean 20%, 32% and 29%, or with signs −18%, −32% and −27% (mark 20%). That passes.", "1/ε between undoped oxides or their axes, in r²SCAN+rVV10, PBEsol and the LDA: 20 changes are off by 23%, 24% and 26% of their mean size (mark 50%); the sign is right in 20, 20 and 20 of 20 (mark 80%). That passes. Scored again afterwards, with each polar cell's own permittivity: 20 changes are off by 24%, 26% and 26% of their mean size; the sign is right in 20, 19 and 20 of 20.", "1/ε with doping or alloying, in rutile, perovskites and MgO, where Al in rutile has only a sign, in r²SCAN+rVV10, PBEsol and the LDA: 7 changes are off by 132%, 122% and 136% of their mean size (mark 50%); the sign is right in 8, 5 and 7 of 10 (mark 80%). That misses. Scored again afterwards, with each polar cell's own permittivity: 7 changes are off by 62%, 72% and 63% of their mean size; the sign is right in 8, 6 and 7 of 10.", "The permittivity in a field has no check against measurements for such oxides.", "Undoped oxides' soft modes at room temperature, in r²SCAN+rVV10, PBEsol and the LDA: 11 values are off by a mean 17%, 27% and 15%, or with signs −14%, −27% and −9% (mark 15%). That misses.", "Undoped oxides' lattice constants at room temperature, in r²SCAN+rVV10, PBEsol and the LDA: 12 values are off by a mean 0.2%, 0.3% and 1.2%, or with signs −0.2%, −0.3% and −1.2% (mark 0.5%). That passes.", "Undoped oxides' optical permittivity, which for the first method is PBEsol's on its structure, in r²SCAN+rVV10, PBEsol and the LDA: 7 values are off by a mean 15%, 16% and 15%, or with signs 15%, 16% and 15% (mark 10%). That misses.", "Undoped oxides' gaps, mostly optical ones, in HSE06, the dielectric-dependent hybrid, r²SCAN+rVV10, PBEsol and the LDA: 18 values are off by a mean 8%, 6%, 29%, 42% and 40%, or with signs −2.6%, 3.0%, −29%, −42% and −40% (mark 10%); 11 changes are off by 38%, 20%, 38%, 48% and 43% of their mean size (mark 50%); the sign is right in 10, 11, 10, 9 and 10 of 11 (mark 80%). That passes.", "Measured films of about Mg₁₃Be₃O₁₆ have a permittivity of 18 (Lee and others), nearly twice MgO's, which this method misses: r²SCAN+rVV10 gives about 9.6, against MgO's 9.5.", "A finer k-mesh moved a soft mode's force constant by up to 0.1 eV/Å² in rutile, anatase and SrTiO₃, which is about 3% of a permittivity of 100, and 30% of one of 1,000. Equivalent axes can differ by as much. Four cases were repeated whole on finer meshes, which moved their gaps by under 1%.", "In the first 63 repeats in Quantum ESPRESSO, with other potentials, PBEsol's 1/ε differed by a median 3%. Soft crystals differed more: KTaO₃'s permittivity was about 330 here and 2,500 there, and BaO's 109 and 75.", "A doped cell is one arrangement, and not an average over them. So the arrangement, and the cell's shape, can decide the sign of a change, and of a trend with the share.", "The learned potential slightly favours polar forms. Of the first 135 cells that were searched again from another seed, two ended lower, by 1 and 4 meV per formula unit. "], "static_permittivity_along_a_b_c": {"r²SCAN+rVV10": [15.9, 10.8, 10.8], "PBEsol": [17.1, 11.7, 11.7], "LDA": [14.0, 11.0, 11.0]}, "mean_static_permittivity": {"r²SCAN+rVV10": 12.5, "PBEsol": 13.5, "LDA": 12.0}, "optical_permittivity_along_a_b_c": {"PBEsol on the r²SCAN+rVV10 structure": [3.15, 3.15, 3.15], "PBEsol": [3.17, 3.16, 3.16], "LDA": [3.1, 3.1, 3.1]}, "along a (the most polarisable axis in PBEsol)": {"static_permittivity's_numerical_range": {"r²SCAN+rVV10": [15.6, 16.2], "PBEsol": [16.7, 17.4], "LDA": [13.8, 14.2]}, "permittivity_between_fields_of_±1_MV_per_cm": {"r²SCAN+rVV10": 15.8, "PBEsol": 17.1, "LDA": 14.0}, "polarisation_gained_in_each_field_uC_per_cm2": {"r²SCAN+rVV10": [1.31, 1.31], "PBEsol": [1.43, 1.43], "LDA": [1.15, 1.15]}, "energy_stored_in_each_field_J_per_cm3": {"r²SCAN+rVV10": [0.65, 0.65], "PBEsol": [0.71, 0.71], "LDA": [0.58, 0.58]}}, "soft_mode_along_a_b_c_per_cm": {"r²SCAN+rVV10": [192, 224, 224], "PBEsol": [186, 211, 211], "LDA": [220, 217, 217]}, "its_share_of_the_ions'_permittivity": {"r²SCAN+rVV10": [0.61, 0.29, 0.29], "PBEsol": [0.6, 0.31, 0.31], "LDA": [0.51, 0.32, 0.32]}, "the_cell's_lowest_and_highest_optical_vibration_per_cm": {"PBEsol": [186, 623]}, "gap_eV": {"r²SCAN+rVV10": 6.05, "PBEsol": 4.95, "LDA": 5.35, "HSE06": 6.99, "dielectric-dependent hybrid": 8.44}, "dielectric-dependent_hybrid's_share_of_exact_exchange": 0.318, "space_group": {"r²SCAN+rVV10": "P4/mmm", "PBEsol": "P4/mmm", "LDA": "P4/mmm"}, "a_b_c_A": {"r²SCAN+rVV10": [4.121, 4.158, 4.158], "PBEsol": [4.144, 4.182, 4.182], "LDA": [4.095, 4.135, 4.135]}, "angles_deg": {"r²SCAN+rVV10": [90.0, 90.0, 90.0], "PBEsol": [90.0, 90.0, 90.0], "LDA": [90.0, 90.0, 90.0]}, "volume_per_formula_unit_A3": {"r²SCAN+rVV10": 17.81, "PBEsol": 18.12, "LDA": 17.51}, "mean_polar_shift_of_Mg_along_a_b_c_A": {"r²SCAN+rVV10": [0.0, 0.0, 0.0], "PBEsol": [0.0, 0.0, 0.0], "LDA": [0.0, 0.0, 0.0]}, "what_explains_them_in_r²SCAN+rVV10": {"by_element": {"Mg": {"mean_bond_A": 2.076, "shortest_bond_A": 2.034, "coordination": 6.0, "largest_shift_A": 0.04, "mean_PBEsol_born_charge_along_a_b_c_e": [1.94, 1.96, 1.96]}, "Li": {"mean_bond_A": 2.164, "shortest_bond_A": 2.06, "coordination": 5.6, "largest_shift_A": 0.0, "mean_PBEsol_born_charge_along_a_b_c_e": [1.05, 1.13, 1.13]}, "Al": {"mean_bond_A": 1.941, "shortest_bond_A": 1.906, "coordination": 5.7, "largest_shift_A": 0.0, "mean_PBEsol_born_charge_along_a_b_c_e": [3.07, 2.76, 2.76]}, "O": {"largest_shift_A": 0.17, "mean_PBEsol_born_charge_along_a_b_c_e": [-1.97, -1.95, -1.95]}}, "framework's_bonds": {"ideal": 96, "lost": 0, "new": 0}, "valence_edge": {"over_the_mean_potential_at_the_oxygen_cores_eV": 121.36, "elements'_shares": {"O": 0.97}}, "conduction_edge": {"over_the_mean_potential_at_the_oxygen_cores_eV": 127.41, "elements'_shares": {"O": 0.5, "Mg": 0.34, "Al": 0.1, "Li": 0.07}}}, "changes": {"from": "rock-salt MgO, stress-free", "1000 over the mean static permittivity": {"r²SCAN+rVV10": -25.7, "PBEsol": -24.8, "LDA": -23.1, "methods_agree_on_the_sign": "yes"}, "the permittivity between fields of ±1 MV/cm along the most polarisable axis": {"r²SCAN+rVV10": 6.33, "PBEsol": 7.0, "LDA": 4.6, "methods_agree_on_the_sign": "yes"}, "the gap, in eV": {"r²SCAN+rVV10": 0.3, "PBEsol": 0.3, "LDA": 0.31, "HSE06": 0.33, "dielectric-dependent hybrid": 0.33, "methods_agree_on_the_sign": "yes"}}, "r²SCAN+rVV10_structure": {"cell_A": [[4.121, 4.158, 4.158], [4.121, 4.158, -4.158], [-4.121, 4.158, -4.158]], "fractional_positions": {"Mg": "0.2500 0.0000 0.7500; 0.0054 0.2446 0.2500; 0.0054 0.0000 0.0054; 0.0054 0.7446 0.7500; 0.0054 0.5000 0.5054; 0.4946 0.2554 0.7500; 0.2500 0.5000 0.2500; 0.4946 0.0000 0.4946; 0.7500 0.0000 0.2500; 0.7500 0.5000 0.7500; 0.4946 0.7554 0.2500; 0.4946 0.5000 0.9946", "Li": "0.2500 0.2500 0.0000; 0.2500 0.7500 0.5000", "Al": "0.7500 0.2500 0.5000; 0.7500 0.7500 0.0000", "O": "0.9792 0.0208 0.5000; 0.9792 0.2500 0.7292; 0.9792 0.5208 0.0000; 0.5208 0.9792 0.0000; 0.2500 0.0000 0.2500; 0.5208 0.4792 0.5000; 0.9792 0.7500 0.2292; 0.2500 0.5000 0.7500; 0.2500 0.2500 0.5000; 0.5208 0.2500 0.2708; 0.7500 0.0000 0.7500; 0.5208 0.7500 0.7708; 0.2500 0.7500 0.0000; 0.7500 0.5000 0.2500; 0.7500 0.2500 0.0000; 0.7500 0.7500 0.5000"}}, "run_times": ["a search with the learned potential PET-MAD (32 atoms): 79 s on 16 vCPUs (AMD EPYC).", "a search with the learned potential PET-MAD (32 atoms): 133 s on 32 vCPUs (Intel Xeon).", "PBEsol relaxation in VASP, 7 runs (32 atoms): 48 to 94 s each on 32 vCPUs (AMD EPYC, Intel Xeon).", "PBEsol forces on displaced atoms in VASP, 2 runs (32 atoms): 221 to 247 s each on 32 vCPUs (AMD EPYC).", "r²SCAN+rVV10 relaxation in VASP (32 atoms): 402 s on 32 vCPUs (AMD EPYC).", "PBEsol permittivity and Born charges by perturbation theory in VASP, 2 runs (32 atoms): 319 to 323 s each on 32 vCPUs (AMD EPYC, Intel Xeon).", "r²SCAN+rVV10 forces on displaced atoms in VASP, 2 runs (32 atoms): 376 to 444 s each on 32 vCPUs (AMD EPYC, Intel Xeon).", "r²SCAN+rVV10 relaxation under constant forces in VASP (32 atoms): 207 s on 32 vCPUs (AMD EPYC).", "r²SCAN+rVV10 levels on a fine mesh in VASP (32 atoms): 127 s on 32 vCPUs (Intel Xeon).", "PBEsol relaxation under constant forces in VASP (32 atoms): 60 s on 32 vCPUs (Intel Xeon).", "PBEsol levels on a fine mesh in VASP, 2 runs (32 atoms): 62 to 108 s each on 32 vCPUs (AMD EPYC).", "LDA relaxation in VASP (32 atoms): 82 s on 32 vCPUs (AMD EPYC).", "LDA forces on displaced atoms in VASP (32 atoms): 149 s on 32 vCPUs (AMD EPYC).", "LDA permittivity and Born charges by perturbation theory in VASP (32 atoms): 345 s on 32 vCPUs (AMD EPYC).", "LDA relaxation under constant forces in VASP (32 atoms): 73 s on 32 vCPUs (AMD EPYC).", "LDA levels on a fine mesh in VASP (32 atoms): 71 s on 32 vCPUs (AMD EPYC).", "HSE06 single point in VASP (32 atoms): 369 s on 32 vCPUs (AMD EPYC).", "dielectric-dependent hybrid single point in VASP (32 atoms): 415 s on 32 vCPUs (AMD EPYC)."]}